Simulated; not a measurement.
{"formula": "FrFe2F6", "space_group": "I4_1/amd", "property": "altermagnetism and spin splitting", "method": {"name": "r²SCAN+U (U = 2.5 eV on Fe)", "program": "The DFT code and BoltzTraP2 26.3.1", "known_error": "Its classing of a given order agreed with a second analysis for all 137 antiferromagnets in our tests, and r²SCAN overstated the largest splitting by 40% in the one metal that we set against photoemission (Yang et al., arXiv:2405.12575)."}, "notes": ["The remaining notes are on the crystal's structure and ground state.", "Nearly all the compounds of Fr from which the hull is built are copies of like elements' compounds, so a missing competing phase is likelier than usual.", "r²SCAN+U can choose the wrong magnetic order, or give one to a crystal that really has none.", "With a U, an order of the d orbitals can distort a crystal far more than it really does."], "caution": "The crystal's structure or ground state is in some doubt; see the notes after the results.", "structure": {"origin_choice": 2, "cell": {"a": 7.43, "c": 10.623}, "sites": [["Fr", "4a", 0, 0.75, 0.125], ["Fe", "8d", 0, 0, 0.5], ["F", "8e", 0, 0.25, 0.1829], ["F", "16g", 0.3095, 0.5595, 0.875]], "relaxed_in": "r²SCAN+U (U = 2.5 eV on Fe)", "starting_structure": "a guess, made by putting other elements into another crystal's structure, with its cell estimated from like compounds, by learned potentials and a fit to DFT's volumes"}, "values": {"is_altermagnet": true, "largest_spin_moment_within_a_sphere_μB": 3.82, "wave_type": "d", "mean_splitting_in_the_top_1_eV_of_filled_states_eV": 0.07, "mean_splitting_in_the_bottom_1_eV_of_empty_states_eV": 0.075, "largest_splitting_in_those_filled_states_eV": 0.197, "largest_spin_polarisation_of_a_current_percent": 99, "is_clearly_below_other_sorts_of_order": true, "best_other_order_less_best_altermagnet_meV_per_magnetic_atom": 10}, "ground_state": {"method": "r²SCAN+U", "program": "dft", "energy_above_hull_meV_per_atom": 14, "magnetic_order": "antiferromagnetic"}, "notes_on_the_results": {"notes": ["In the calculated order, spins are parallel out to 3.72 Å, and opposed in all of the Fe–Fe pairs at 3.74 Å. The real crystal's pattern can be another.", "It is an altermagnet, of d-wave type. No translation or inversion takes one spin's atoms to the other's, but a fourfold screw rotation does. So the two spins' bands are split, with a sign that changes across two surfaces through Γ. Of the orders that were searched, the best that isn't an altermagnet lies 13 meV per Fe higher. That compares the best order of each sort on the structure and k-points of the search's rougher runs, and so leaves out what each gains by relaxing. The two oppose about the same shares of the near pairs of spins, so a list of orders by those shares may show them as one. An order that alternates from cell to cell is no altermagnet. For each of the 3 distinct ways to double the cell, the one that is most like this order was also run, with no atom moved from this order's own relaxed structure. The lowest of those, which alternates across the (101) planes, lies 10 meV per Fe higher. The energy that is given for the best other order counts the lowest of the doubled cells too.", "The splittings leave out spin–orbit coupling, and are between each band and the same band of the other spin at its k-point. A mean splitting is over a mesh of 251 k-points that is skewed to keep off the planes where symmetry allows no splitting. The largest splitting found in the top 1 eV of the filled states is 0.20 eV, between −0.20 and 0.00 eV from the Fermi level, at a point near k = (0.5, 0, 0.21). Bands are paired in order of energy, which understates a splitting where they cross. By BoltzTraP2, at 300 K and with one relaxation time for both spins, a current is polarised by up to 99%, one way along [0 1 0] and the other way along [1 0 0]. Here k is in the reciprocal axes of the conventional cell.", "Its class and wave type belong to the distorted crystal, and can be others in space group Fd-3m, with which the relaxation began.", "The remaining notes are on the crystal's structure and ground state.", "The crystal's structure is within 0.1 Å of space group Fd-3m.", "The crystal's relaxation began in space group Fd-3m with 18 atoms in the primitive cell, and didn't keep that symmetry.", "The crystal lies 14 meV per atom above another structure of this formula, one built by analogy with a form of CsFe₂F₆, in space group Pnma.", "The crystal comes out as a metal with its U, which suits insulators: a U favours moments, and an order of charges or orbitals that would open a gap can be missed."]}, "run_times": {"this_property": ["r²SCAN+U single point with band energies (18 atoms, 5×5×5 k-mesh, bands at 125 k-points, spin-polarised): 80 s on 16 vCPUs (Intel Xeon).", "BoltzTraP2, band interpolation and Boltzmann transport for one spin (18 atoms, 2 bands, 64 irreducible k-points): 2 s on 16 vCPUs (Intel Xeon).", "r²SCAN+U single point (18 atoms, 4×4×4 k-mesh, spin-polarised): 2.4 min on 4 vCPUs (Intel Xeon).", "r²SCAN+U single point, 3 runs (36 atoms, 32 k-points, spin-polarised): 2.1 to 11 min each on 16 vCPUs (Intel Xeon), summing to 16 min.", "Together these used 4.9 vCPU-hours."]}}